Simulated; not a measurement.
{"formula": "Yb5Ru2O12", "space_group": "C2/m", "property": "band gap", "method": {"name": "HSE06, without phonons or spin–orbit coupling", "program": "dft", "known_error": "In our one test on a magnet of a 4d or 5d metal HSE06's gap was about 2 eV wider than the measured one, and in 44 magnetic insulators of 3d metals it missed by 0.7 eV on average."}, "notes": ["The least direct gap is taken within one spin.", "Spin–orbit coupling, which is left out, splits a partly filled f shell, and may change this gap markedly.", "Coordinates of k are in the reciprocal axes of the conventional cell.", "The remaining notes are on the crystal's structure and ground state.", "r²SCAN binds trivalent Yb too weakly, by about 0.6 eV for each Yb atom beyond its usual error, and divalent YbCl₂ by 0.4, in our tests against measurement. It also puts Yb's filled 4f levels too high, which narrows the gap of a compound of divalent Yb or closes it.", "The magnetic orders were compared without spin–orbit coupling, which is strong on Ru, and can change which is lowest.", "r²SCAN can choose the wrong magnetic order, or give one to a crystal that really has none."], "caution": "Some of these results are doubtful; see the notes after them.", "values": {"band_gap_eV": 1.8, "gap_type": "indirect", "valence_top_at": "zone-boundary point k = (0.5, 0.5, −0.5)", "conduction_bottom_at": "zone-boundary point k = (1, 0, −0.5)", "least_direct_gap_eV": 2.13, "least_direct_gap_at": "zone-boundary point k = (0.5, 0.5, −0.5)", "band_gap_with_spin_orbit_eV": null}, "structure": {"cell": {"a": 12.145, "b": 5.702, "c": 7.242, "beta": 107.61}, "sites": [["Yb", "2a", 0, 0, 0], ["Yb", "4i", 0.3029, 0, 0.1395], ["Yb", "4i", 0.3115, 0, 0.6731], ["Ru", "4h", 0, 0.2357, 0.5], ["O", "4i", 0.0005, 0, 0.304], ["O", "4i", 0.4992, 0, 0.3128], ["O", "8j", 0.1532, 0.2508, 0.0736], ["O", "8j", 0.1654, 0.2598, 0.5841]], "relaxed_in": "r²SCAN", "starting_structure": "a guess, made by putting other elements into another crystal's structure, and relaxing or resizing it with learned potentials"}, "ground_state": {"method": "r²SCAN", "program": "dft", "energy_above_hull_meV_per_atom": 0, "band_gap_eV": 0.43, "band_gap_with_spin_orbit_eV": 0.41, "magnetic_order": "ferrimagnetic"}, "notes_on_the_results": {"notes": ["Both edges belong to the spin of the positive moments.", "HSE06's result is from a start with the d or f orbitals filled another way.", "From the usual start a spin shrank or turned over, and the run ended within 1 meV per atom of it, with no atom moved.", "HSE06 can hold up moments and open a false gap in a compound of a 4d or 5d metal that is really a metal, as many ruthenates and molybdates are.", "HSE06 with spin–orbit coupling isn't set up here for magnets. The change that the coupling makes in r²SCAN would leave a gap of 1.78 eV, but what it does to this partly filled shell there needn't hold in HSE06."]}, "run_times": {"this_property": ["HSE06 single point with band energies, 2 runs (19 atoms, 36 k-points, bands at 3 k-points, spin-polarised): 9.5 to 9.7 min each on 16 vCPUs (Intel Xeon).", "PBEsol+U single point, 6 runs (19 atoms, 15 k-points, spin-polarised): 65 s to 5.7 min each on 4 vCPUs (Intel Xeon), summing to 16 min.", "PBEsol+U search for the lowest filling of the orbitals (19 atoms, 15 k-points, spin-polarised, light settings): 3.0 min on 4 vCPUs (Intel Xeon).", "PBEsol+U single point, with its SCF unconverged (19 atoms, 15 k-points, spin-polarised): 4.0 min on 4 vCPUs (Intel Xeon).", "Together these used 6.7 vCPU-hours."]}}